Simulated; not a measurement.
{"formula": "Hf3Co4As4", "space_group": "Pm", "property": "orbital make-up of the electronic states", "method": {"name": "r²SCAN, with Löwdin's projections of the states", "program": "our DFT code", "known_error": "In our tests on 61 crystals, our DFT code and VASP agreed within 0.05 eV on a centre and 1 point on a share nine times in ten, but another choice of orbitals often changes a share by 10 to 60% of itself, and typically moves a centre by 0.1 eV, or by 0.3 for an early metal's d and 0.7 for a metal's p."}, "notes": ["Our DFT code projects the states on free atoms' orbitals, made orthogonal by Löwdin's method, and our own script averages over energy, so counts and shares are approximate.", "A shell's centre is the mean energy of the middle 80% of its filled states, over all its element's atoms, and its marks are the means around their 10% and 90% points. Its count includes its share of the bonds, so a formally empty shell has one too.", "Energies are from the Fermi level, and states are counted down to −12 eV, or −17 for Hf 5d, As 4s and As 4p. A shell may have gaps between its marks, so its centre is a mean and needn't be a level. Weight in a distant band can pull a mark far out, and the centre too.", "Densities of states are of both spins, and are converged to about 5%, except beside narrow peaks and in dips. Those at the Fermi level are averaged over about 0.1 eV, so beside a steep edge they take in its tail.", "The rest of the states lies in shells that aren't named, such as most elements' outer s, or in no orbital, as between the atoms. Most metals' empty p shells aren't projected on, so their neighbours' counts and shares take in part of that weight.", "These states are calculated without spin–orbit coupling, which would split Hf 5d.", "The remaining notes are on the crystal's structure and ground state.", "r²SCAN puts the magnetic metals Cr, Fe and Co too low in energy beside many of their compounds, so one that has been made can seem unstable, most of all where that element is among its competing phases.", "r²SCAN can give a metal moments that are too large, or that the real one lacks, and can choose the wrong order."], "caution": "The crystal's structure or ground state is in some doubt; see the notes after the results.", "values": {"filled_shells": {"Hf 5d": {"electrons_per_atom": 3.2, "centre_eV": -3.2, "lower_mark_eV": null, "upper_mark_eV": -0.8}, "Co 3d": {"electrons_per_atom": 7.9, "centre_eV": -2.06, "lower_mark_eV": -4.2, "upper_mark_eV": -0.8}, "As 4s": {"electrons_per_atom": 1.5, "centre_eV": -12.36, "lower_mark_eV": -13.3, "upper_mark_eV": -8.6}, "As 4p": {"electrons_per_atom": 3.8, "centre_eV": -4.59, "lower_mark_eV": -6.6, "upper_mark_eV": -1.8}}, "states_at_the_fermi_level_per_eV_per_atom": 0.35, "mean_states_per_eV_per_atom_in_ranges_from_the_fermi_level": {"−1.5 to 0 eV": 0.86, "−0.3 to 0 eV": 0.25, "0 to 0.3 eV": 0.52, "0 to 1.5 eV": 0.54}, "shares_at_the_fermi_level_percent": {"Co 3d": 62, "Hf 5d": 24, "As 4p": 9, "As 4s": 1, "the rest": 4}, "states_at_the_fermi_level_per_eV_per_atom_of_its_element": {"Hf 5d": 0.31, "Co 3d": 0.59, "As 4s": 0.009, "As 4p": 0.089}}, "structure": {"cell": {"a": 6.294, "b": 3.854, "c": 7.087, "beta": 91.08}, "sites": [["Hf", "1a", 0, 0, 0], ["Hf", "1a", 0.4902, 0, 0.8571], ["Hf", "1b", 0.5254, 0.5, 0.4765], ["Co", "1a", 0.3903, 0, 0.2302], ["Co", "1a", 0.8578, 0, 0.6239], ["Co", "1b", 0.1766, 0.5, 0.7317], ["Co", "1b", 0.6652, 0.5, 0.1118], ["As", "1a", 0.2207, 0, 0.5352], ["As", "1a", 0.765, 0, 0.3021], ["As", "1b", 0.2859, 0.5, 0.0725], ["As", "1b", 0.7924, 0.5, 0.7933]], "relaxed_in": "r²SCAN", "starting_structure": "a calculated one from the Open Quantum Materials Database"}, "ground_state": {"method": "r²SCAN", "program": "our DFT code", "energy_above_hull_meV_per_atom": 78, "magnetic_order": "ferromagnetic", "kind_of_order_is_decided_in_this_method": false}, "notes_on_the_results": {"notes": ["Part of Hf 5d lies far down, among the s bands, which pull its lower mark down to −8.7 eV, so that isn't given as a value.", "Within 1.5 eV of the Fermi level the density of states, per eV and atom and averaged over about 0.1 eV, is highest (1.30) at the lower end of that range. Within 1.5 eV of the Fermi level it is lowest (0.22) at −0.15 eV.", "The remaining notes are on the crystal's structure and ground state.", "The magnetic order is undecided, since the lowest states are too close to rank with confidence."]}, "run_times": {"this_property": ["Our DFT code, r²SCAN single point with density of states (11 atoms, 270 k-points, 1,870-point k-mesh for the density of states, spin-polarised): 7.5 min on 16 vCPUs (Intel Xeon)."]}}